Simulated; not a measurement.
{"formula": "PbSe", "space_group": "Fm-3m", "property": "point defect", "of": {"defect": "Pb on Se's site"}, "method": {"name": "r²SCAN+rVV10 supercell at one k-point, searched from several starting structures in PBEsol, corrected for its size, and set against HSE06's band edges", "program": "VASP 6.6.1, with our DFT code for the band edges and the permittivity, and pydefect 0.10.1 for the correction", "known_error": "This sort of defect wasn't checked systematically, but donors' levels deeper than 0.1 eV were 0.4 eV from measured ones on average, and anion vacancies' 0.6 eV; formation energies were 0.5 eV off for Schottky and Frenkel pairs, nearly all in halides, and a like calculation of neutral oxygen vacancies was 0.8 eV off."}, "notes": ["Charges from +4 to −2 were calculated, in a supercell of 54 atoms whose images lie 13.0 Å apart. There, at one mean-value k-point, away from Γ, VASP relaxed 28 defect structures with PBEsol, and then, with r²SCAN+rVV10, the best at each charge that the defect held. A relaxation stops, often at its first step in the second functional, once it is predicted to gain under 4 meV more in the first or 8 meV in the second, and that gain is counted. One that runs out of steps may have up to 50 meV left. The size correction (after Kumagai and Oba) uses a static permittivity of over 200.", "The remaining notes are on the crystal's structure and ground state.", "Without spin–orbit coupling, the gap in r²SCAN+rVV10 of a compound of Pb, Bi or Po can be far wider than the real one, as it is in PbTe and Bi₂Te₃.", "With spin–orbit coupling a gap in r²SCAN+rVV10 is usually too narrow, so it needn't be nearer the real one than the gap without."], "caution": "Some of these results are doubtful; see the notes after them.", "values": {"host_band_gap_eV": 0.72, "stable_charges": null, "transition_levels": [{"charges": "+4/+2", "above_valence_band_eV": null, "below_conduction_band_eV": null}, {"charges": "+2/+1", "above_valence_band_eV": null, "below_conduction_band_eV": null}, {"charges": "+1/0", "above_valence_band_eV": 0.33, "below_conduction_band_eV": 0.39}, {"charges": "0/-1", "above_valence_band_eV": 0.49, "below_conduction_band_eV": 0.23}, {"charges": "-1/-2", "above_valence_band_eV": 0.5, "below_conduction_band_eV": 0.22}], "formation_energy_with_fermi_level_at_valence_band_top_eV": {"+4": 0.78, "+3": 1.2, "+2": null, "+1": 1.4, "0": 1.73, "-1": 2.22, "-2": 2.71}, "formation_energy_with_fermi_level_in_mid_gap_eV": null, "growth_for_these_energies": {"favours_the_defect": "most", "chemical_potentials_from_elements_at_0_K_eV": {"Pb": 0.0, "Se": -1.34}, "in_equilibrium_with": ["elemental Pb"]}, "opposite_growth": {"chemical_potentials_from_elements_at_0_K_eV": {"Pb": -1.34, "Se": 0.0}, "in_equilibrium_with": ["elemental Se"], "adds_to_formation_energy_eV": 2.68}, "unpaired_electrons": {"+4": 0, "+2": 0, "+1": null, "0": 2, "-1": 1, "-2": 0}, "capture_of_a_carrier": {"charge_before": 1, "captures": "electron", "zero_phonon_line_eV": 0.39, "relaxation_energy_eV": 0.25, "mean_phonon_energy_meV": 13, "huang_rhys_factor": 18.8, "classical_barrier_to_nonradiative_capture_eV": 0.02, "emission_peak_if_radiative_eV": null, "emission_width_at_300_K_eV": null}}, "structure": {"cell": {"a": 6.14}, "sites": [["Pb", "4a", 0, 0, 0], ["Se", "4b", 0.5, 0.5, 0.5]], "relaxed_in": "r²SCAN+rVV10", "starting_structure": "a calculated one from the Materials Project"}, "ground_state": {"method": "r²SCAN+rVV10", "program": "our DFT code", "energy_above_hull_meV_per_atom": 0, "magnetic_order": "none"}, "notes_on_the_results": {"notes": ["Aligned by the mean electrostatic potential, HSE06's valence-band top lies 0.11 eV below r²SCAN+rVV10's, and its conduction-band bottom 0.04 eV above r²SCAN+rVV10's, whose gap is 0.57 eV with the supercell's settings. Spin–orbit coupling is left out, and may narrow that gap by up to about 1 eV. Unless it is said below, a deep level stays put while those edges move, so its depth changes by that edge's shift.", "At a charge of −2, it has 6 Pb at 3.03 Å, where Se had 6 Pb at 3.07 Å. At a charge of −1, with one unpaired electron, it has 6 Pb at 3.04 to 3.09 Å, where Se had 6 Pb at 3.07 Å. At a charge of 0, with two unpaired electrons and 34% of the atoms' spin on one Pb, it has 6 Pb at 3.12 to 3.19 Å, where Se had 6 Pb at 3.07 Å. At a charge of +1, with three unpaired electrons and 36% of the atoms' spin on one Pb, it has 6 Pb at 3.18 to 3.25 Å, where Se had 6 Pb at 3.07 Å. At a charge of +4, it has 3 Se at 2.82 to 2.92 Å and 3 Pb at 3.08 to 3.17 Å, where Se had 6 Pb at 3.07 Å (of which 3 Pb are now 4.52 to 4.59 Å away), and lies 1.9 Å off the site.", "At a charge of +2 it or the atoms near it can rearrange, but the best such structure that was found misses being stable by 0.16 eV where it comes nearest: it has 1 Se at 2.93 Å and 4 Pb at 3.00 to 3.49 Å, where Se had 6 Pb at 3.07 Å (of which 2 Pb are now 3.67 to 3.72 Å away), and lies 0.9 Å off the site.", "At a charge of +1 the defect can capture an electron from the conduction-band bottom, which frees 0.39 eV. The atoms then move, by 5.8 amu^½ Å in mass-weighted distance, and give 0.25 eV to phonons, so the emission peaks at 0.14 eV. Of that relaxation, 0.10 eV is the correction for the cell's size, mostly for the ions' polarisation beyond it. The motion and its forces are only those within the cell. By the forces that set off that motion, the phonons' mean energy is 13 meV, and so the Huang–Rhys factor is 19. That makes the band 0.14 eV wide at half its height in the cold, and 0.27 eV at 300 K. The two states' parabolas cross 0.02 eV up, which is the classical barrier to capture without light. Any error in HSE06's gap passes into these energies. Stiff modes rule the phonons' mean energy, so the Huang–Rhys factor is a lower bound. By these energies so much of what the capture frees goes to phonons that it would hardly give light, so its peak and width are only for information. In our tests in GaN, this method's emission peaks were 0.15 to 0.9 eV too low.", "The spin isn't settled, since with one unpaired electron the charge of +1 lies only about 0.04 eV higher than with three. That near the conduction-band bottom, and at so high a charge, (−1/−2) may not lie in the gap at all, given the error of the correction for the cell's size. Not every starting structure settled in the search for a distortion that traps a hole at a charge of −2, so a lower state at a charge of −1 may have been missed.", "The closed shell at a charge of +2 came out unstable beside a stable open one, from whose structure it wasn't started. So a lower form or spin of it may have been missed, and its energy and levels aren't settled. That charge may be the lowest in mid-gap, so the energy there isn't settled.", "These numbers aren't settled, and are only for information. The charges that came out stable are +4, +1, 0, −1 and −2. With the Fermi level at the valence-band top, the formation energy came out at 1.36 eV at a charge of +2. Counted from the valence-band top, the runs put the level (+4/+1) at 0.21 eV. In mid-gap the formation energy came out at 1.73 eV.", "The charges 0 and −1 are stable by 0.08 eV at most, which is within this method's error, so they may not all be stable. No charge more positive than +4 was calculated, though it may reach one, so a level may be missing, and the formation energy too high. Each charge's spin was chosen at a k-point that splits degenerate levels, and in PBEsol unless another came close there, so a higher one may be the true one. Only the nearest neighbours are listed, so longer bonds may be left out.", "The remaining notes are on the crystal's structure and ground state.", "The crystal's relaxation began in space group Pnma with 8 atoms in the primitive cell, and ended within 0.03 Å of the higher symmetry of space group Fm-3m.", "An estimate puts this formula's other structure higher. It rests on a stored DFT result in our DFT code's r²SCAN+rVV10."]}, "run_times": {"this_property": ["Our DFT code, r²SCAN single point, 2 runs (2 atoms): 3 s (6×6×6 k-mesh) and 4 s (9×9×9 k-mesh) on 4 vCPUs (AMD EPYC).", "Our DFT code, r²SCAN single point with band energies, 3 runs (2 atoms, 7×7×7 k-mesh): from 3 s (bands at 73 k-points) to 4 s (bands at 4 k-points) on 4 vCPUs (AMD EPYC), summing to 10 s.", "Our DFT code, HSE06 single point (2 atoms, 6×6×6 k-mesh): 6 s on 16 vCPUs (AMD EPYC).", "Our DFT code, r²SCAN DFPT Γ-point phonons, permittivity and Born charges with their ground state (2 atoms, 9×9×9 k-mesh, further k-points of its own for the field's response): 20 s on 4 vCPUs (AMD EPYC).", "Our DFT code, r²SCAN DFPT Γ-point phonons with their ground state (2 atoms, 14×14×14 k-mesh): 7 s on 16 vCPUs (AMD EPYC).", "pydefect, finite-size charge corrections, 32 runs: 2 to 3 s each on 4 vCPUs (AMD EPYC), summing to 75 s.", "Its runs, timed or not, include those on the perfect crystal, and any on an element, but not those behind its hull of competing phases."]}}